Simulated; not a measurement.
{"formula": "YZnAl", "space_group": "P6_3/mmc", "property": "plasma frequency and Fermi velocity", "method": {"name": "r²SCAN", "program": "The DFT code and BoltzTraP2 26.3.1", "known_error": "In our tests on 28 metals, its plasma frequencies missed the measured ones by 13% in the median and were mostly too high, most of all in the magnets Fe and FeSn, at 1.7 and 2.6 times the measured."}, "notes": ["BoltzTraP2 interpolated the bands from 2093 irreducible k-points. The sums over the Fermi surface are at 300 K, without spin–orbit coupling. The plasma frequency is Drude's, unscreened. All electrons are taken to have one mean free path λ, which isn't calculated. Correlations that make electrons heavier are left out.", "The remaining notes are on the crystal's structure and ground state.", "A real form can lie above another if it is made at high pressure or temperature. DFT can also misrank two forms, as r²SCAN puts rutile above anatase, and hcp Co above bcc."], "caution": "Some of these results are doubtful; see the notes after them.", "values": {"plasma_frequency_eV": 4.15, "rms_fermi_velocity_1e5_m_per_s": 4.95, "resistivity_times_mean_free_path_1e-16_ohm_m2": 16.0, "lowest_plasma_frequency_eV": 3.22, "highest_plasma_frequency_eV": 4.55, "resistivity_times_mean_free_path_along_best_axis_1e-16_ohm_m2": 14.4, "resistivity_times_mean_free_path_along_worst_axis_1e-16_ohm_m2": 20.4}, "structure": {"cell": {"a": 4.435, "c": 7.279}, "sites": [["Y", "2a", 0, 0, 0], ["Zn", "2c", "1/3", "2/3", 0.25], ["Al", "2d", "1/3", "2/3", 0.75]], "relaxed_in": "r²SCAN", "starting_structure": "a calculated one from the Materials Project"}, "ground_state": {"method": "r²SCAN", "program": "dft", "energy_above_hull_meV_per_atom": 9, "magnetic_order": "none"}, "notes_on_the_results": {"notes": ["The plasma frequency is 4.55 eV in the ab plane and 3.22 along c, with a root mean square of 4.15.", "The resistivity times λ is 14.4 × 10⁻¹⁶ Ω m² in the ab plane and 20.4 along c, with a harmonic mean of 16.0.", "A check of the slopes at some points suggests that the interpolation makes the plasma frequency about 4% too low.", "The remaining notes are on the crystal's structure and ground state.", "The crystal lies 9 meV per atom above another structure of this formula, one built by analogy with a form of HoRhAl, in space group Pnma."]}, "run_times": {"this_property": ["r²SCAN single point with band energies, 2 runs (6 atoms, 486 k-points): 8 s (bands at 64 k-points) and 9 s (bands at 135 k-points) on 4 vCPUs (Intel Xeon).", "r²SCAN single point with band energies, 8 runs (6 atoms, 486 k-points): from 5 s (bands at 336 k-points) to 17 s (bands at 850 k-points) on 16 vCPUs (AMD EPYC), summing to 67 s.", "BoltzTraP2, band interpolation and Boltzmann transport, 5 runs (6 atoms, 6 bands): from 8 s (135 irreducible k-points) to 43 s (2,093 irreducible k-points) on 4 vCPUs (AMD EPYC), summing to 83 s.", "Together these used 25 vCPU-minutes."]}}